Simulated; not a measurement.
{"property": "capture of carriers at a defect's level", "host": "rutile TiO₂", "formula": "TiO2", "space_group": "P4_2/mnm", "defect": "Pt on a site of Ti", "symbol": "Pt_Ti", "level": "(-1/-2)", "series": ["Capture at the levels of Pt_Ti in rutile TiO₂", "Capture at the (-1/-2) level of Pt_Ti in rutile TiO₂, alone and with a neighbouring defect", "Capture at the (-1/-2) level of defects on a site of Ti in rutile TiO₂", "Capture at the (-1/-2) level of Pt on a cation's site, in several hosts"], "method": "Every value is calculated by DFT, and not measured, in our plane-wave PAW DFT code. Each is under its method's name: the screened hybrid HSE06; DD-r²SCAN, which is r²SCAN with a share of 1/ε∞ = 0.143 of unscreened exact exchange; the middle-range hybrid HISS; or plain r²SCAN, whose gap is too narrow. The cell has 144 sites, on r²SCAN's lattice, with one mean-value k-point and smooth cutoffs centred on 510 eV (HSE06 and HISS) and 570 eV (DD-r²SCAN and r²SCAN). Each charge's start came from a search of many sites, shapes and spins in r²SCAN and HSE06. HSE06 relaxed those starts. To find two states that a downhill path joins, one charge's structure is then given the other charge and relaxed. Each method relaxed both states at those spins, and followed each along the line through the minima, with closed shells kept unpolarised. Lower electronic states were searched for at both minima's structures, and not at the other points. The points take a looser SCF tolerance than the default, which moved a test's energy by under 0.2 meV. Where the carrier leaves its orbital on the defect, the difference of the two curves is extended as a straight line. Levels have Kumagai and Oba's correction (Phys. Rev. B 89, 195205), and count from that method's own band edges. The ions beyond the cell are added, as a second vibration that a point charge displaces, to the relaxation energies, Huang–Rhys factors, light, barriers and cross-sections. Cross-sections follow Alkauskas, Yan and Van de Walle (Phys. Rev. B 90, 075202), on each method's anharmonic curves. All take HSE06's electron–phonon coupling with the bands within 26 meV of the edge, uncorrected for the cell's charge, and a point charge's Sommerfeld factor at HSE06's harmonic mean mass. That analysis is by our own code. There is no spin–orbit coupling, dispersion term, vibrational entropy or narrowing of the gap by vibrations.", "lab_check": {"result": "This kind missed most of the marks that were set before it was compared with measurements. Only its levels passed. The figures are HSE06's, mostly for Si, Ge and GaN, and no gate oxide or silicon nitride was checked.", "levels": "Passed in HSE06 and DD-r²SCAN, and missed in the other two. 55 of 57 were found, and missed by 0.13 eV on average (10% of the gap), and by up to 0.67. DD-r²SCAN's missed by 0.13, HISS's by 0.18 and r²SCAN's by 0.28. Differences within a host missed by 0.14 eV, which is 90% of their mean size, though those over 0.2 eV had the right sign in 93% of pairs. The only three in oxides (Ga₂O₃ and ZnO) were all about 0.4 eV too shallow (34 to 71% of their depth). HSE06's gaps of GaN and AlN are 8% too narrow, and the other hybrids' 5 to 16% too wide. Oxides' gaps may be further off.", "relaxation_energies": "Missed. 20 were too large by 0.17 eV on average (53% of the measured mean), as an offset and not a factor, and the other hybrids' were larger still. In GaN about 0.07 eV of that comes from how the measured ones are defined. Changes within a host were good to 28%, and those over 0.1 eV had the right sign in 96% of pairs. Ten phonon energies were 37% too low, largely as they leave out the ions beyond the cell.", "light": "Missed. All 16 energies were too low, by 0.45 eV on average (17%; DD-r²SCAN's missed by 12% and HISS's by 11%) and by up to 1.3 in ZnO, though changes over 0.2 eV within a host all had the right sign. Ten widths in GaN were within 11% on average, but their order was unreliable.", "cross_sections": "Missed badly. 30 of 44 got a value. The 16 that release under three times their relaxation energy were off by a median factor of 10, and by up to 10⁵. The other 14 were off by a median factor of about 6,000, and by up to 10¹⁰ or more, nearly all too low, as were all 7 at attractive centres.", "barriers": "Missed. The cross-sections' own had a value for only 11, which missed by 0.02 eV on average, or as much as their size. Of the 16 classical barriers on the curves, 8 were under 0.1 eV, and the rest were 0.12 to 2.3 eV. So a high barrier or a small cross-section here doesn't show that the real capture is slow."}, "known_error": "A random sample, of 69 levels of 25 defects, was repeated in HSE06 in a cell about twice as large, at one k-point. In gaps over 2 eV the levels moved by 0.3% of the gap on average, the relaxation energies by 1.5% of their mean and the barriers by 5% of theirs. In narrower gaps those were 1.3%, 7% and 27%, the last mostly in a few cases. Cross-sections typically moved under twofold, but at worst by over 10⁵ (in Ge). By the later, fuller set of those repeats, about one in nine distances between the minima, and one in seven Huang–Rhys factors, moved by 10% or more. Searching 26 crossings in all coordinates changed their barriers by about 20% of their mean, and lowered 5 by over 0.1 eV. In a small cell, VASP's HSE06 repeated 172 sums of the two relaxation energies to 0.3% of their mean in the wider gaps, and to 0.5% in the narrower. In one more it ended in another electronic state, and was 55% higher. A barrier that rests on an extended curve is rough. Searching 47 defects again, with three times the random moves, found a state that was over 0.1 eV lower at 5 of their 154 stable charges (3%), all in oxides.", "definitions": "Q is the mass-weighted distance along the straight line from the higher charge's minimum (x = 0) to the lower's (x = 1). A charge's relaxation energy is its energy at the other's structure above its own minimum. Its phonon energy is from the cell's curvature along Q about that minimum, and its Huang–Rhys factor counts the phonons in its relaxation. A barrier on the curves is the least classical energy at which the two states meet, with the carrier at its band's edge. Tunnelling or a crossing off the line can make a real activation energy far lower, and a repulsive centre's field adds to it. Marcus's is (released − λ)²/4λ, for the mean relaxation energy λ, where the two are within twofold. A capture is inverted if it releases more than the final charge's relaxation energy. Light's energies are vertical ones, between the level and that band's edge. They're given where they lie in the gap and both charges keep the carrier on the defect, and don't show that it glows. A width is at half height, for a Gaussian. It takes one vibration along the line for all those in the cell, and so is narrower than they would give wherever soft and stiff ones both take part. A cross-section is for direct capture by many phonons alone, into one final structure, and is the coefficient over √(3kT/m), with the density-of-states mass. It leaves out capture through excited or hydrogen-like states, other vibrations, Auger capture and light, so a real one can be far larger. The carrier is taken to be in its band, though many oxides trap holes by themselves. A host's atom between the sites, with an empty site beside it, has sometimes just swung aside by about 1 Å, with its bonds whole. A small v is a vacancy.", "notes_with_values_in_HSE06_unless_they_name_another_method": ["This host has a very soft polar vibration, so its values depend more than most on the cell and the lattice.", "In this host HSE06 traps a hole with no defect, about 0.23 eV from its band's edge, and an electron about 0.21 eV from its own. So a defect binds one only by as much as its level is deeper than that.", "Some of these results are doubtful; see the notes after them."], "band_gap_eV": {"HSE06": 3.42, "DD-r²SCAN": 3.47, "HISS": 4.16, "r²SCAN": 2.22}, "level_above_valence_band_eV": {"HSE06": 3.11, "DD-r²SCAN": 3.11, "HISS": 3.93, "r²SCAN": 2.13}, "distance_between_the_minima_u½Å": {"HSE06": 0.99, "DD-r²SCAN": 0.77, "HISS": 0.81, "r²SCAN": 0.82}, "longest_move_of_an_atom_Å": {"HSE06": 0.04, "DD-r²SCAN": 0.03, "HISS": 0.07, "r²SCAN": 0.03}, "part_of_each_relaxation_energy_from_ions_beyond_the_cell_eV": 0.26, "states": [{"charge": -1, "net_spin_μB": 1, "structure_in_HSE06": "One Pt lies on a 6-fold site of Ti, with 6 O at 2.02 to 2.09 Å.", "relaxation_energy_eV": {"HSE06": 0.44, "DD-r²SCAN": 0.4, "HISS": 0.54, "r²SCAN": 0.32}, "phonon_energy_meV": {"HSE06": 39, "DD-r²SCAN": 44, "HISS": 58, "r²SCAN": 27}, "Huang_Rhys_factor": {"HSE06": 7.4, "DD-r²SCAN": 5.9, "HISS": 7.5, "r²SCAN": 5.0}}, {"charge": -2, "net_spin_μB": 0, "structure_in_HSE06": "One Pt lies on a 6-fold site of Ti, with 6 O at 2.03 to 2.13 Å.", "relaxation_energy_eV": {"HSE06": 0.4, "DD-r²SCAN": 0.36, "HISS": 0.45, "r²SCAN": 0.3}, "phonon_energy_meV": {"HSE06": 37, "DD-r²SCAN": 41, "HISS": 53, "r²SCAN": 23}, "Huang_Rhys_factor": {"HSE06": 6.6, "DD-r²SCAN": 5.3, "HISS": 6.3, "r²SCAN": 4.4}}], "electron_capture": {"reaction": "Pt_Ti(-1) + e⁻ → Pt_Ti(-2)", "centre": "repulsive", "energy_released_eV": {"HSE06": 0.31, "DD-r²SCAN": 0.36, "HISS": 0.23, "r²SCAN": 0.08}, "barrier_on_the_curves_eV": {"HSE06": 0.01, "DD-r²SCAN": 0.0, "HISS": 0.03, "r²SCAN": 0.04}, "Marcus's_barrier_eV": {"HSE06": 0.01, "DD-r²SCAN": 0.0, "HISS": 0.04, "r²SCAN": 0.04}, "absorbed_light_that_frees_the_carrier_eV": {"HSE06": 0.75, "DD-r²SCAN": 0.76, "HISS": 0.77, "r²SCAN": 0.4}, "direct_multiphonon_cross_section_at_300_K_cm²": {"HSE06": 1.7e-16, "DD-r²SCAN": 1.3e-16, "HISS": 5e-17, "r²SCAN": 5.5e-17}, "its_range_among_the_hybrids_in_decades": 0.5, "in_HSE06": {"coupling_eV_per_u½Å": 0.0091, "coupling_taken_at": "Pt_Ti(-2)", "Sommerfeld_factor_at_300_K": 0.88, "coefficient_at_300_K_cm³_per_s": 2.1e-09, "cross_section_cm²": {"150 K": 2.4e-16, "450 K": 1.3e-16}, "its_activation_energy_near_300_K_eV": -0.02}}, "hole_capture": {"reaction": "Pt_Ti(-2) + h⁺ → Pt_Ti(-1)", "centre": "attractive", "energy_released_eV": {"HSE06": 3.11, "DD-r²SCAN": 3.11, "HISS": 3.93, "r²SCAN": 2.13}, "barrier_on_the_curves_eV": {"HSE06": "over 2.5", "DD-r²SCAN": "over 2.5", "HISS": "over 2.5"}, "Marcus's_barrier_eV": {"HSE06": "over 2.5", "DD-r²SCAN": "over 2.5", "HISS": "over 2.5", "r²SCAN": "over 2.5"}, "emitted_light_eV": {"HSE06": 2.67, "DD-r²SCAN": 2.71, "HISS": 3.39, "r²SCAN": 1.81}, "its_width_at_0_K_eV": {"HSE06": 0.42, "DD-r²SCAN": 0.42, "HISS": 0.49, "r²SCAN": 0.38}, "doubts_on_the_cross_section": "In HSE06 the capture releases over three times its relaxation energy, where one vibration gives far too little, and other routes usually take over. The coupling along the line is very weak, as it is where symmetry forbids it, so other vibrations, or a band just past the edge, may carry the capture. An attractive centre often captures much faster through its hydrogen-like states.", "direct_multiphonon_cross_section_at_300_K_cm²": {"HSE06": "under 1e-24", "DD-r²SCAN": "under 1e-24", "HISS": "under 1e-24", "r²SCAN": "under 1e-24"}, "in_HSE06": {"coupling_eV_per_u½Å": 0.0, "coupling_taken_at": "Pt_Ti(-2)", "Sommerfeld_factor_at_300_K": 1.6}}, "agreement_between_methods": {"the_level_lies": {"in the gap's upper half": "HSE06, DD-r²SCAN, HISS and r²SCAN"}, "the_lower_barrier_on_the_curves_is": {"the electron's": "HSE06, DD-r²SCAN, HISS and r²SCAN"}, "the_electron's_capture_is": {"not inverted": "HSE06, DD-r²SCAN, HISS and r²SCAN"}, "the_hole's_capture_is": {"inverted": "HSE06, DD-r²SCAN, HISS and r²SCAN"}, "range_of_λ_among_the_hybrids_as_percent_of_its_mean": 26}, "atoms_in_HSE06": {"orbital_that_takes_the_carrier": "By Löwdin's projections at x = 0.5 and one k-point, which can make like atoms differ, it has 33% on Pt1 (mostly d), 10% on Ti1 (mostly d), 10% on Ti2 (mostly d), 9% on Ti4 (mostly d) and 9% on Ti3 (mostly d), and 7% on the half of the atoms that is furthest from the defect.", "bonds_and_near_distances_that_change_most_Å_from_-1_to_-2": ["O5–Pt1 2.087 → 2.130", "O6–Pt1 2.087 → 2.131", "Ti4–O6 1.878 → 1.838", "O5–Ti3 1.879 → 1.838", "O6–Ti2 1.871 → 1.833", "Ti1–O5 1.870 → 1.833"], "columns": "atom | place at x = 0, in Å from the defect's middle | move to x = 1, in Å | moments at x = 0 and 1, in μB | Bader charges likewise", "nearest_atoms": ["Pt1 | 0.00 0.00 0.00 | 0.00 0.00 0.00 | 0.46 0.00 | 1.55 1.37", "O1 | 0.91 -0.92 1.55 | 0.01 -0.01 0.01 | 0.01 0.00 | -1.12 -1.12", "O2 | 0.92 -0.92 -1.55 | 0.01 -0.01 -0.01 | 0.01 0.00 | -1.12 -1.12", "O3 | -0.92 0.92 -1.55 | -0.01 0.01 -0.01 | 0.01 0.00 | -1.12 -1.12", "O4 | -0.92 0.92 1.55 | -0.01 0.01 0.01 | 0.01 0.00 | -1.12 -1.12", "O5 | -1.48 -1.47 0.00 | -0.03 -0.03 0.00 | 0.04 0.00 | -1.11 -1.09", "O6 | 1.48 1.48 0.00 | 0.03 0.03 0.00 | 0.04 0.00 | -1.11 -1.09", "Ti1 | -2.31 -2.29 1.46 | -0.01 -0.01 -0.02 | 0.08 0.00 | 2.43 2.38", "Ti2 | 2.30 2.31 -1.46 | 0.01 0.01 0.02 | 0.08 0.00 | 2.43 2.38", "Ti3 | -2.32 -2.30 -1.46 | 0.00 -0.01 0.02 | 0.07 0.00 | 2.43 2.38", "Ti4 | 2.30 2.32 1.46 | 0.01 0.00 -0.02 | 0.07 0.00 | 2.43 2.38", "Ti5 | 2.36 2.32 -4.41 | -0.03 0.00 0.02 | 0.00 0.00 | 2.45 2.44"]}, "curves_in_HSE06": {"columns": "x | Q in u½Å | the cell's energy in eV above its own minimum, of Pt_Ti(-1) | of Pt_Ti(-2). Brackets mark a point that the curve leaves out, as one charge's electrons are changing their state there or before it, and a dash one that wasn't obtained.", "points": ["-4.70 | -4.67 | (2.762) | –", "-3.56 | -3.54 | (1.425) | –", "-1.90 | -1.89 | 0.542 | (0.821)", "-0.89 | -0.88 | 0.133 | (0.435)", "0.00 | 0.00 | 0.000 | 0.143", "0.25 | 0.25 | 0.011 | 0.083", "0.50 | 0.50 | 0.045 | 0.038", "0.75 | 0.75 | 0.102 | 0.010", "1.00 | 0.99 | 0.182 | 0.000", "1.95 | 1.94 | 0.716 | 0.155", "2.86 | 2.84 | 1.576 | 0.619", "3.74 | 3.72 | 2.786 | 1.417", "4.64 | 4.61 | 4.422 | 2.620"]}, "host_crystal": {"primitive_cell_Å": ["0.0000 0.0000 2.9532", "4.5962 0.0000 0.0000", "0.0000 4.5962 0.0000"], "supercell_matrix": [[3, 0, 2], [-3, 2, 0], [-3, 0, 2]], "nearest_image_Å": 12.8, "means_over_directions_in_r²SCAN": {"optical_permittivity": 7.0, "static_permittivity": 562.0, "mean_longitudinal_optical_phonon_meV": 95}, "masses_of_one_band_and_valley_in_HSE06": {"electron": {"density_of_states": 0.89, "harmonic_mean": 0.84}, "hole": {"density_of_states": 2.6, "harmonic_mean": 2.6}}}, "notes_on_the_results": {"notes_with_values_in_HSE06_unless_they_name_another_method": ["In the search for starts Pt_Ti(-2) had another spin within 0.1 eV, so its spin is undecided.", "At the other charge's structure Pt_Ti(-2) has a lower electronic state than the one whose values are given: by 0.08 eV in HISS (net spin 2 μB)."]}, "run_times": ["HSE06 relaxation and search for lower electronic states in our DFT code, 3 runs (144 atoms): 34 to 51 s each on one H100.", "HSE06 in our DFT code: both charges' relaxations, the points of both curves, and the searches for lower electronic states (144 atoms): 189 s on one H100.", "HSE06 relaxation of the perfect supercell, and band edges in the primitive cell, in our DFT code (144 atoms): 18 s on one H200.", "HSE06 electron–phonon couplings with the band edges in our DFT code (144 atoms): 120 s on one H100.", "DD-r²SCAN in our DFT code: both charges' relaxations, the points of both curves, and the searches for lower electronic states (144 atoms): 344 s on one H100.", "DD-r²SCAN relaxation of the perfect supercell, and band edges in the primitive cell, in our DFT code (144 atoms): 15 s on one H100.", "HISS in our DFT code: both charges' relaxations, the points of both curves, and the searches for lower electronic states (144 atoms): 302 s on one H100.", "HISS relaxation of the perfect supercell, and band edges in the primitive cell, in our DFT code (144 atoms): 29 s on one H100.", "r²SCAN in our DFT code: both charges' relaxations, the points of both curves, and the searches for lower electronic states (144 atoms): 946 s on 32 vCPUs (Intel Xeon 6975P-C).", "r²SCAN relaxation of the perfect supercell, and band edges in the primitive cell, in our DFT code (144 atoms): 21 s on 32 vCPUs (AMD EPYC 9755)."]}